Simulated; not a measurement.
{"formula": "Ti2Ni3Zn", "space_group": "P4/mmm", "property": "plasma frequency and Fermi velocity", "method": {"name": "r²SCAN", "program": "The DFT code and BoltzTraP2 26.3.1", "known_error": "In our tests on 28 metals, its plasma frequencies missed the measured ones by 13% in the median and were mostly too high, most of all in the magnets Fe and FeSn, at 1.7 and 2.6 times the measured."}, "notes": ["BoltzTraP2 interpolated the bands from 324 irreducible k-points. The sums over the Fermi surface are at 300 K, without spin–orbit coupling. The plasma frequency is Drude's, unscreened. All electrons are taken to have one mean free path λ, which isn't calculated. Correlations that make electrons heavier are left out.", "These are the figures of the magnetic order that is given, and can change much with that order."], "caution": "The crystal's structure or ground state is in some doubt; see the notes after the results.", "structure": {"cell": {"a": 2.989, "c": 8.606}, "sites": [["Ti", "2g", 0, 0, 0.1748], ["Ni", "1c", 0.5, 0.5, 0], ["Ni", "2h", 0.5, 0.5, 0.3367], ["Zn", "1b", 0, 0, 0.5]], "relaxed_in": "r²SCAN", "starting_structure": "a calculated one from the Alexandria database"}, "values": {"plasma_frequency_eV": 3.72, "rms_fermi_velocity_1e5_m_per_s": 2.79, "resistivity_times_mean_free_path_1e-16_ohm_m2": 11.0, "lowest_plasma_frequency_eV": 3.5, "highest_plasma_frequency_eV": 3.83, "resistivity_times_mean_free_path_along_best_axis_1e-16_ohm_m2": 10.8, "resistivity_times_mean_free_path_along_worst_axis_1e-16_ohm_m2": 11.3}, "ground_state": {"method": "r²SCAN", "program": "dft", "energy_above_hull_meV_per_atom": 70, "magnetic_order": "antiferromagnetic", "kind_of_order_is_decided_in_this_method": false}, "notes_on_the_results": {"notes": ["The plasma frequency is 3.83 eV in the ab plane and 3.50 along c, with a root mean square of 3.72. On their own k-mesh, these sums have 0.87 states per eV and atom at the Fermi level.", "The resistivity times λ is 10.8 × 10⁻¹⁶ Ω m² in the ab plane and 11.3 along c, with a harmonic mean of 11.0.", "The remaining notes are on the crystal's structure and ground state.", "Another structure of this formula, one from Alexandria in space group P-3m1, lies 42 meV per atom below the crystal.", "The magnetic order is undecided, since the lowest states are too close to rank with confidence. Only some starts reach its moments, and DFT often gives such a metal moments that the real one lacks, so this one's may not be real."]}, "run_times": {"this_property": ["r²SCAN single point with band energies, 5 runs (12 atoms, 576 k-points, spin-polarised): from 23 s (bands at 60 k-points) to 86 s (bands at 320 k-points) on 16 vCPUs, summing to 3.4 min.", "BoltzTraP2, band interpolation and Boltzmann transport, 3 runs (12 atoms, 20 bands): from 7 s (60 irreducible k-points) to 8 s (324 irreducible k-points) on 4 vCPUs (AMD EPYC), summing to 22 s.", "Together these used 56 vCPU-minutes."]}}